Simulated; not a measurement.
{"material": "amorphous Co₅₁Fe₂₉P₂₀", "nominal_atomic_percent": {"Co": 51.0, "Fe": 29.0, "P": 20.0}, "how_its_cells_were_made": "The learned potential PET-OMat-S 1.0 cooled 4 melts of about 100 atoms (starting temperature 1700 to 1800 K) at 18 to 19 K/ps, with its pressure corrected to DFT's, to 45% of their starting temperature, and then to 300 K in a few ps. VASP, in r²SCAN at one k-point, with collinear spin from a ferromagnetic start, then relaxed each glass's atoms and volume at 0 K. So fast a quench leaves more disorder than a real glass has, and the composition may really crystallise or unmix.", "cell": "Number 1 of 4. One cell's values scatter about the glass's.", "atoms_in_the_cell": {"Co": 50, "Fe": 29, "P": 20}, "structure": {"method": "A learned potential's quench, relaxed in r²SCAN by VASP.", "cubic_cell_side_angstrom": 10.343, "positions_angstrom": {"Co": [[4.77, 9.79, 10.11], [7.71, 2.38, 10.0], [1.1, 9.99, 4.84], [1.92, 5.89, 8.27], [7.03, 1.89, 3.56], [0.23, 7.83, 2.98], [6.01, 3.89, 0.09], [4.05, 2.05, 0.95], [0.37, 6.77, 5.32], [8.09, 2.06, 5.87], [4.41, 7.39, 4.1], [8.1, 10.12, 2.68], [0.89, 4.36, 4.29], [5.35, 7.31, 9.96], [3.1, 5.44, 3.22], [4.84, 6.39, 1.84], [7.97, 7.1, 9.72], [9.24, 9.03, 4.57], [8.14, 4.69, 9.2], [6.53, 8.8, 3.95], [6.63, 6.28, 3.34], [9.17, 8.77, 0.86], [0.76, 1.98, 3.55], [8.99, 2.42, 7.99], [5.74, 6.21, 6.01], [9.1, 3.22, 3.93], [9.37, 6.37, 7.64], [6.78, 8.16, 1.44], [5.87, 5.52, 8.53], [0.11, 3.91, 2.01], [1.12, 9.89, 9.32], [7.68, 0.49, 8.29], [0.24, 10.26, 2.31], [4.05, 7.43, 7.69], [2.65, 7.65, 2.25], [5.43, 9.72, 7.61], [6.51, 3.25, 7.82], [1.9, 0.49, 7.13], [1.42, 8.19, 7.35], [5.29, 0.26, 5.07], [9.17, 5.62, 3.57], [2.95, 1.3, 9.3], [4.19, 1.67, 7.11], [2.32, 3.06, 7.46], [3.78, 4.53, 0.87], [1.16, 1.67, 0.86], [3.05, 3.63, 5.05], [7.84, 4.07, 1.91], [0.39, 7.5, 9.61], [2.89, 6.51, 5.8]], "Fe": [[7.18, 4.34, 4.63], [3.7, 9.63, 3.56], [7.55, 9.68, 6.06], [9.1, 8.96, 8.66], [0.22, 4.03, 7.96], [1.93, 3.6, 9.97], [2.46, 3.37, 2.42], [9.25, 6.1, 1.16], [7.33, 0.18, 0.51], [9.05, 1.83, 1.92], [0.48, 2.38, 5.93], [2.75, 10.03, 1.0], [1.88, 5.85, 0.64], [2.83, 7.95, 9.84], [4.04, 4.76, 7.0], [5.4, 2.89, 5.39], [7.07, 7.65, 7.51], [9.54, 0.72, 9.99], [2.86, 1.32, 5.09], [3.34, 9.18, 6.01], [5.57, 1.45, 9.24], [9.83, 3.27, 10.26], [4.22, 3.43, 9.0], [8.06, 6.91, 5.32], [9.4, 4.57, 5.88], [9.85, 0.24, 6.9], [5.64, 0.04, 2.23], [5.37, 3.98, 2.67], [4.54, 1.88, 3.38]], "P": [[9.56, 8.25, 6.55], [0.98, 5.85, 2.7], [3.8, 5.79, 9.39], [9.29, 0.89, 4.36], [0.8, 1.79, 8.62], [8.36, 7.75, 2.95], [5.52, 8.36, 5.87], [6.79, 5.84, 0.81], [7.5, 5.22, 7.03], [4.52, 8.51, 1.54], [4.77, 5.05, 4.54], [10.25, 5.45, 9.54], [2.07, 8.0, 4.36], [3.34, 9.61, 8.35], [6.3, 1.26, 6.8], [6.33, 2.14, 1.48], [6.72, 9.0, 9.34], [1.05, 8.56, 1.03], [1.45, 4.91, 6.31], [2.47, 1.03, 2.7]]}}, "density": {"method": "The volume that VASP's r²SCAN gave after the learned potential's quench.", "known_error": "Against 31 measured amorphous metals it was 3% high on average, and its root-mean-square error in a change was 9%.", "g_per_cm3": 7.78}}